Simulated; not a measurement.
{"material": "HfW₂ on In₂AsP(110)", "family": "metallic compounds on III–V and II–VI semiconductors", "design": {"semiconductor": "In2AsP", "face": "(110)", "contact": "HfW2"}, "name": "HfW₂ on In₂AsP(110)", "semiconductor": "In2AsP", "semiconductor_face": "(110)", "contact": "HfW2", "contact_structure": "relaxed from COD 1538989", "contact_space_group": "Fd-3m", "spin": "none, so any magnetic order is left out", "terminating_element": null, "segregated_element": null, "method": "Periodic cells of alternating semiconductor and contact, each with two interfaces and its own orientation of the contact, which takes the strain. The learned potential PET-MAD chose each cell's endings and arrangement. Our DFT code then relaxed all but the semiconductor's middle in r²SCAN (PAW, 480 eV). A barrier joins r²SCAN's Fermi level to the bulk's HSE06 band edges through the electrostatic potential in that middle, with spin–orbit coupling in the valence edge. It and the interface energy are means of the cell's two interfaces. The interface energy is against the bulk semiconductor and the strained contact, whose strain energy is the learned potential's, at the chemical potentials given, which are in the middle of any range that is left free, and against the pure element for any added atoms. That with no reservoir has each cell at the potentials that favour it least, of those that the two crystals allow with the difference between the two mixed elements held as given. A relaxation has settled once its forces are under 0.12 eV/Å and the next step promises under 0.03 eV, or once they are under 0.35 eV/Å and two steps have gained under 0.03 eV.", "check_against_measurements": {"summary": "This method failed its comparison with measurements on such contacts. Against 47 published barriers of cleanly laid contacts on III–V crystals, nearly all pure metals and two on an antimony-covered face, it was 0.30 eV off (root mean square), and 0.19 eV too low on average. The difference between two contacts on one crystal was 0.22 eV off, which is worse than the 0.17 eV of predicting none, though the difference between two semiconductors under one metal did beat that. These compounds, the ordered alloys and interface energies are unchecked. So these values are this method's, and aren't known to be a real contact's.", "properties": {}}, "notes": ["with one cell, the barrier is that of the arrangement found, and another search could give a different one", "arsenic's chemical potential is against its layers as r²SCAN relaxed them, which lie much further apart than in grey arsenic", "every interface is clean and at 0 K; the search lets the outer 3 to 4 Å of each crystal mix, which for a reactive metal can take up most or all of the contact, as that may be only 11 Å thick", "the search is short and can miss the lowest arrangement, and the barriers have no image lowering or band bending", "the k-mesh is shifted to leave out the zone's centre, so states at a band's very edge aren't sampled; a negative barrier means that the Fermi level lies in the band, and its size is rough", "VASP supplied the band edges' small steps from the k-mesh to the true extrema, and the spin–orbit shift", "the two mixed elements' chemical potentials differ as the energies of formation of InAs and InP do, or as nearly as the contact allows", "In₂AsP is an ordered crystal, which stands for the alloy with equal parts"], "caution": "Some of these results are doubtful; see the notes after them.", "electron_barrier_eV": 0.07, "hole_barrier_eV": 0.68, "hse06_band_gap_eV": 0.75, "interface_energy_J_per_m2": 0.53, "interface_energy_with_no_reservoir_J_per_m2": 0.73, "values_are": "means over the cells", "cells_without_a_result": 0, "barrier_standard_error_eV": 0.14, "barrier_standard_error_is": "from the 0.14 eV by which such a contact's cells usually scatter", "chemical_potentials_against_the_elements_eV": {"In": -0.37, "As": -0.39, "P": -0.37, "Hf": -0.25, "W": -0.12}, "cells": [{"contact_face": "(110)", "contact_strains_percent": [-3.0, -3.1], "area_angstrom2": 76.5, "formula": "As18Hf24In35P21W44", "electron_barrier_eV": 0.07, "hole_barrier_eV": 0.68, "interface_energy_J_per_m2": 0.53, "rough_electron_barriers_at_the_semiconductors_upper_and_lower_faces_from_the_field_in_its_middle_eV": [0.15, -0.01], "k_mesh": [4, 4, 1], "largest_force_eV_per_angstrom": 0.107, "relaxation_settled": true, "thickest_mixed_layer_angstrom": 0.0, "contact_atoms": 68, "contact_atoms_over_3.6_angstrom_from_the_semiconductors": 44, "structure_from_the_learned_potential": {"lattice_angstrom": [[4.248, 6.001, 0.0], [-8.496, 6.001, 0.0], [0.924, 3.312, 40.863]], "species": ["W", "Hf", "W", "W", "W", "Hf", "Hf", "Hf", "W", "W", "W", "W", "Hf", "Hf", "Hf", "W", "Hf", "W", "W", "W", "P", "P", "P", "As", "As", "In", "In", "In", "In", "As", "In", "In", "P", "P", "In", "P", "In", "As", "As", "As", "In", "In", "In", "In", "P", "In", "P", "In", "P", "As", "As", "As", "In", "In", "In", "In", "P", "In", "P", "In", "P", "As", "As", "As", "In", "In", "In", "In", "P", "In", "P", "In", "P", "As", "In", "In", "As", "In", "As", "P", "In", "P", "In", "In", "P", "In", "In", "In", "As", "P", "As", "As", "P", "P", "W", "W", "W", "W", "Hf", "Hf", "Hf", "Hf", "W", "W", "W", "W", "Hf", "Hf", "Hf", "Hf", "W", "W", "W", "W", "W", "W", "W", "W", "W", "W", "Hf", "Hf", "W", "W", "Hf", "Hf", "W", "W", "W", "W", "W", "W", "Hf", "Hf", "W", "W", "Hf", "Hf", "W", "W", "W", "W"], "cartesian_positions_angstrom": [[1.663, 7.19, -15.552], [0.074, 2.679, -15.55], [3.788, 5.676, -15.553], [-2.594, 10.171, -15.529], [-0.465, 8.678, -15.524], [-1.008, 5.675, -15.52], [-4.172, 5.686, -15.487], [-5.23, 8.684, -15.495], [-6.804, 6.47, -14.281], [1.643, 4.894, -14.286], [-2.611, 7.918, -14.178], [-2.573, 3.436, -14.182], [-5.295, 4.214, -12.881], [0.031, 7.122, -12.867], [-0.932, 1.2, -12.876], [-0.462, 4.181, -12.73], [-4.25, 10.159, -12.656], [1.673, 2.65, -12.657], [-2.566, 5.696, -12.577], [-4.711, 7.184, -12.539], [-6.95, 6.138, -11.915], [1.847, 5.162, -11.912], [-2.435, 8.147, -11.738], [-3.031, 3.275, -11.655], [0.021, 2.743, -10.583], [-4.196, 5.504, -10.108], [-0.831, 5.396, -10.092], [2.008, 7.248, -9.897], [-5.801, 8.356, -9.809], [-4.364, 10.524, -9.641], [-1.994, 9.432, -9.351], [-4.232, 11.993, -7.443], [-2.092, 7.638, -7.45], [-6.371, 7.448, -7.435], [-0.102, 6.019, -7.43], [2.085, 7.37, -7.361], [-4.19, 6.108, -7.355], [-4.248, 4.501, -5.309], [-4.248, 10.502, -5.309], [0.0, 4.501, -5.309], [-2.124, 8.954, -5.309], [-6.372, 8.954, -5.309], [-2.124, 2.953, -5.309], [-4.248, 6.048, -3.186], [-2.124, 7.501, -3.186], [0.0, 0.047, -3.186], [-6.372, 7.501, -3.186], [0.0, 6.048, -3.186], [-2.124, 1.5, -3.186], [-4.248, 4.501, -1.062], [-4.248, 10.502, -1.062], [0.0, 4.501, -1.062], [-2.124, 8.954, -1.062], [-6.372, 8.954, -1.062], [-2.124, 2.953, -1.062], [-4.248, 6.048, 1.062], [-2.124, 7.501, 1.062], [0.0, 0.047, 1.062], [-6.372, 7.501, 1.062], [0.0, 6.048, 1.062], [-2.124, 1.5, 1.062], [-4.248, 4.501, 3.186], [-4.248, 10.502, 3.186], [0.0, 4.501, 3.186], [-2.124, 8.954, 3.186], [-6.372, 8.954, 3.186], [-2.124, 2.953, 3.186], [-4.248, 6.048, 5.309], [-2.124, 7.501, 5.309], [0.0, 0.047, 5.309], [-6.372, 7.501, 5.309], [0.0, 6.048, 5.309], [-2.124, 1.5, 5.309], [-4.282, 10.43, 7.35], [-2.069, 8.979, 7.38], [2.05, 2.961, 7.404], [-4.202, 4.523, 7.45], [-2.108, 2.905, 7.486], [-0.029, 4.567, 7.554], [-6.362, 7.294, 9.37], [-4.301, 11.85, 9.542], [-2.073, 7.692, 9.582], [0.09, 6.267, 9.634], [-4.055, 5.998, 9.698], [-2.007, 1.635, 9.764], [-3.255, 9.575, 11.054], [-2.801, 3.964, 11.375], [1.37, 2.191, 11.56], [-0.092, 4.629, 11.957], [-4.282, 7.477, 12.37], [-6.041, 4.935, 13.171], [2.829, 4.127, 13.224], [-1.837, 1.959, 13.374], [-1.456, 6.99, 13.388], [-1.674, 4.484, 14.128], [0.444, 2.984, 14.13], [-5.933, 7.502, 14.189], [-3.734, 5.97, 14.212], [0.946, 5.965, 14.339], [-0.013, 8.992, 14.381], [-3.256, 8.93, 14.415], [-0.046, 0.071, 14.434], [-5.891, 5.253, 15.731], [2.575, 3.726, 15.739], [-1.637, 2.278, 15.77], [-1.666, 6.71, 15.775], [-0.069, 4.487, 17.04], [-4.32, 7.477, 17.046], [-3.249, 4.488, 17.05], [0.999, 1.502, 17.05], [-3.78, 10.492, 17.071], [2.589, 5.989, 17.073], [0.468, 7.489, 17.08], [-1.654, 8.997, 17.08], [2.586, 3.737, 18.456], [-1.664, 6.738, 18.471], [-1.658, 2.242, 18.47], [-5.906, 5.246, 18.456], [0.467, 2.991, 19.822], [-3.788, 5.988, 19.829], [4.182, 5.989, 19.823], [-0.071, 8.993, 19.83], [-1.66, 4.491, 19.829], [-5.907, 7.49, 19.823], [-3.255, 8.994, 19.83], [0.994, 5.989, 19.826], [-1.662, 2.241, 21.193], [-5.909, 5.241, 21.204], [-1.664, 6.744, 21.199], [2.588, 3.74, 21.198], [0.456, 7.489, 22.566], [-3.778, 10.494, 22.572], [-0.07, 4.493, 22.559], [-4.316, 7.49, 22.577], [-1.663, 8.992, 22.581], [2.59, 5.992, 22.558], [0.996, 1.488, 22.568], [-3.258, 4.495, 22.574], [-1.665, 6.746, 23.946], [2.592, 3.741, 23.919], [-5.914, 5.238, 23.956], [-1.664, 2.239, 23.914]]}, "structure_relaxed_in_r2scan": {"lattice_angstrom": [[4.248, 6.001, 0.0], [-8.496, 6.001, 0.0], [0.933, 3.296, 40.909]], "species": ["W", "Hf", "W", "W", "W", "Hf", "Hf", "Hf", "W", "W", "W", "W", "Hf", "Hf", "Hf", "W", "Hf", "W", "W", "W", "P", "P", "P", "As", "As", "In", "In", "In", "In", "As", "In", "In", "P", "P", "In", "P", "In", "As", "As", "As", "In", "In", "In", "In", "P", "In", "P", "In", "P", "As", "As", "As", "In", "In", "In", "In", "P", "In", "P", "In", "P", "As", "As", "As", "In", "In", "In", "In", "P", "In", "P", "In", "P", "As", "In", "In", "As", "In", "As", "P", "In", "P", "In", "In", "P", "In", "In", "In", "As", "P", "As", "As", "P", "P", "W", "W", "W", "W", "Hf", "Hf", "Hf", "Hf", "W", "W", "W", "W", "Hf", "Hf", "Hf", "Hf", "W", "W", "W", "W", "W", "W", "W", "W", "W", "W", "Hf", "Hf", "W", "W", "Hf", "Hf", "W", "W", "W", "W", "W", "W", "Hf", "Hf", "W", "W", "Hf", "Hf", "W", "W", "W", "W"], "cartesian_positions_angstrom": [[1.647, 7.192, -15.549], [0.061, 2.701, -15.55], [3.778, 5.678, -15.552], [-2.602, 10.191, -15.526], [-0.474, 8.702, -15.525], [-1.024, 5.677, -15.529], [-4.176, 5.704, -15.496], [-5.247, 8.692, -15.499], [-6.827, 6.488, -14.261], [1.62, 4.89, -14.261], [-2.624, 7.92, -14.204], [-2.561, 3.449, -14.167], [-5.288, 4.238, -12.872], [0.014, 7.13, -12.878], [-0.963, 1.192, -12.895], [-0.457, 4.207, -12.712], [-4.258, 10.144, -12.621], [1.665, 2.667, -12.666], [-2.559, 5.729, -12.596], [-4.726, 7.196, -12.515], [-6.988, 6.154, -11.904], [1.839, 5.161, -11.886], [-2.44, 8.157, -11.787], [-3.008, 3.27, -11.633], [0.052, 2.718, -10.589], [-4.236, 5.457, -10.144], [-0.881, 5.38, -10.109], [2.078, 7.228, -9.924], [-5.744, 8.315, -9.811], [-4.36, 10.51, -9.627], [-1.99, 9.41, -9.385], [-4.229, 11.988, -7.443], [-2.081, 7.647, -7.441], [-6.369, 7.453, -7.422], [-0.093, 6.007, -7.452], [2.086, 7.372, -7.376], [-4.17, 6.115, -7.378], [-4.248, 4.501, -5.309], [-4.248, 10.502, -5.309], [0.0, 4.501, -5.309], [-2.124, 8.954, -5.309], [-6.372, 8.954, -5.309], [-2.124, 2.953, -5.309], [-4.248, 6.048, -3.186], [-2.124, 7.501, -3.186], [0.0, 0.047, -3.186], [-6.372, 7.501, -3.186], [0.0, 6.048, -3.186], [-2.124, 1.5, -3.186], [-4.248, 4.501, -1.062], [-4.248, 10.502, -1.062], [0.0, 4.501, -1.062], [-2.124, 8.954, -1.062], [-6.372, 8.954, -1.062], [-2.124, 2.953, -1.062], [-4.248, 6.048, 1.062], [-2.124, 7.501, 1.062], [0.0, 0.047, 1.062], [-6.372, 7.501, 1.062], [0.0, 6.048, 1.062], [-2.124, 1.5, 1.062], [-4.248, 4.501, 3.186], [-4.248, 10.502, 3.186], [0.0, 4.501, 3.186], [-2.124, 8.954, 3.186], [-6.372, 8.954, 3.186], [-2.124, 2.953, 3.186], [-4.248, 6.048, 5.309], [-2.124, 7.501, 5.309], [0.0, 0.047, 5.309], [-6.372, 7.501, 5.309], [0.0, 6.048, 5.309], [-2.124, 1.5, 5.309], [-4.296, 10.436, 7.342], [-2.081, 8.984, 7.379], [2.039, 2.969, 7.403], [-4.213, 4.53, 7.434], [-2.117, 2.912, 7.492], [-0.035, 4.584, 7.557], [-6.382, 7.284, 9.35], [-4.302, 11.846, 9.55], [-2.079, 7.692, 9.576], [0.088, 6.283, 9.655], [-4.069, 6.006, 9.686], [-2.002, 1.653, 9.776], [-3.235, 9.587, 11.057], [-2.832, 3.974, 11.377], [1.445, 2.185, 11.568], [-0.038, 4.671, 12.012], [-4.275, 7.485, 12.339], [-6.046, 4.908, 13.166], [2.848, 4.146, 13.218], [-1.836, 1.913, 13.373], [-1.469, 6.987, 13.378], [-1.678, 4.45, 14.104], [0.436, 2.932, 14.099], [-5.94, 7.488, 14.182], [-3.759, 5.966, 14.194], [0.971, 5.967, 14.366], [-0.011, 8.998, 14.367], [-3.264, 8.931, 14.41], [-0.018, 0.076, 14.429], [-5.882, 5.265, 15.734], [2.56, 3.71, 15.732], [-1.627, 2.292, 15.764], [-1.676, 6.689, 15.759], [-0.071, 4.483, 17.049], [-4.336, 7.462, 17.051], [-3.252, 4.498, 17.054], [1.007, 1.503, 17.062], [-3.789, 10.487, 17.058], [2.594, 5.995, 17.068], [0.47, 7.488, 17.066], [-1.66, 8.985, 17.067], [2.579, 3.731, 18.446], [-1.662, 6.738, 18.456], [-1.659, 2.25, 18.47], [-5.903, 5.238, 18.459], [0.465, 2.992, 19.85], [-3.784, 5.988, 19.845], [4.179, 5.986, 19.825], [-0.07, 8.988, 19.835], [-1.661, 4.493, 19.85], [-5.909, 7.487, 19.845], [-3.253, 8.992, 19.831], [0.999, 5.994, 19.831], [-1.657, 2.24, 21.22], [-5.911, 5.237, 21.221], [-1.661, 6.743, 21.223], [2.591, 3.739, 21.204], [0.46, 7.489, 22.592], [-3.786, 10.49, 22.589], [-0.068, 4.49, 22.598], [-4.319, 7.485, 22.602], [-1.665, 8.989, 22.595], [2.59, 5.989, 22.584], [1.004, 1.492, 22.602], [-3.254, 4.499, 22.606], [-1.665, 6.751, 23.998], [2.603, 3.744, 23.973], [-5.918, 5.232, 23.987], [-1.663, 2.236, 23.96]]}}], "notes_on_the_results": {"notes": ["in cell 1 the two interfaces together are rich in the semiconductor's anions, as the search could choose among a face's endings and add atoms; a real contact with fewer to draw on could have another barrier", "at electron barriers under 0.10 eV the Fermi level is inside r²SCAN's own conduction band, whose electrons may hold the barrier up", "the search could add or remove atoms at the chemical potentials given, as if from a reservoir, and the interface energy includes what that gained; had the two crystals been their only source, with pure elements left over or the alloy's proportions shifted, the same cells would give 0.73 J/m², or less if those elements reacted in turn"]}, "run_times": ["structure search with the learned potential PET-MAD (142 atoms): 1,061 s on 16 vCPUs (AMD EPYC).", "r²SCAN relaxation in our DFT code (142 atoms): 168 s on 16 vCPUs (AMD EPYC).", "r²SCAN single point in our DFT code (142 atoms): 947 s on 60 vCPUs (Intel Xeon)."]}